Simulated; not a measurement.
{"formula": "Y5AgTe4", "space_group": "I4/m", "property": "plasma frequency and Fermi velocity", "method": {"name": "r²SCAN+rVV10", "program": "The DFT code and BoltzTraP2 26.3.1", "known_error": "In our tests on 28 metals, its plasma frequencies missed the measured ones by 13% in the median and were mostly too high, most of all in the magnets Fe and FeSn, at 1.7 and 2.6 times the measured."}, "notes": ["BoltzTraP2 interpolated the bands from 791 irreducible k-points. The sums over the Fermi surface are at 300 K, without spin–orbit coupling. The plasma frequency is Drude's, unscreened. All electrons are taken to have one mean free path λ, which isn't calculated. Correlations that make electrons heavier are left out."], "values": {"plasma_frequency_eV": 2.03, "rms_fermi_velocity_1e5_m_per_s": 3.76, "resistivity_times_mean_free_path_1e-16_ohm_m2": 46.9, "lowest_plasma_frequency_eV": 1.52, "highest_plasma_frequency_eV": 2.24, "resistivity_times_mean_free_path_along_best_axis_1e-16_ohm_m2": 39.8, "resistivity_times_mean_free_path_along_worst_axis_1e-16_ohm_m2": 73.2}, "structure": {"cell": {"a": 9.637, "c": 6.136}, "sites": [["Ag", "2a", 0, 0, 0], ["Y", "2b", 0, 0, 0.5], ["Y", "8h", 0.0985, 0.2833, 0], ["Te", "8h", 0.1945, 0.5923, 0]], "relaxed_in": "r²SCAN+rVV10", "starting_structure": "a calculated one from the Alexandria database"}, "ground_state": {"method": "r²SCAN+rVV10", "program": "dft", "energy_above_hull_meV_per_atom": 21, "magnetic_order": "none"}, "notes_on_the_results": {"notes": ["The plasma frequency is 2.24 eV in the ab plane and 1.52 along c, with a root mean square of 2.03. On their own k-mesh, these sums have 0.32 states per eV and atom at the Fermi level.", "The resistivity times λ is 39.8 × 10⁻¹⁶ Ω m² in the ab plane and 73.2 along c, with a harmonic mean of 46.9."]}, "run_times": {"this_property": ["r²SCAN+rVV10 single point with band energies, 7 runs (10 atoms, 160 k-points): from 8 s (bands at 42 k-points) to 33 s (bands at 320 k-points) on 16 vCPUs (AMD EPYC), summing to 2.5 min.", "BoltzTraP2, band interpolation and Boltzmann transport, 4 runs (10 atoms, 7 bands): from 3 s (42 irreducible k-points) to 7 s (791 irreducible k-points) on 4 vCPUs (Intel Xeon), summing to 18 s.", "Together these used 41 vCPU-minutes."]}}